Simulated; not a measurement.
{"formula": "Sr2MnN2", "space_group": "C2/m", "property": "magnetic ordering temperature, exchange couplings and magnons", "method": {"name": "r²SCAN linear response, with a classical Monte Carlo", "program": "The DFT code and UppASD 6.0.2"}, "notes": ["The spins are turned slightly, with all the electrons free to relax, and the energy is mapped on E = −Σ J e·e over pairs of unit vectors, so a positive J favours parallel spins.", "The magnons are from linear spin-wave theory without anisotropy.", "The Curie–Weiss temperature is much rougher than an ordering temperature, and can have the wrong sign where couplings compete.", "A coupling's neighbours are the number of such pairs that an atom of its first site has, on average.", "With the same couplings, quantum spins S would have mean-field and Curie–Weiss temperatures (S + 1)/S times as large as these classical ones.", "The remaining notes are on the crystal's structure and ground state.", "r²SCAN can choose the wrong magnetic order, or give one to a crystal that really has none."], "caution": "The crystal's structure or ground state is in some doubt; see the notes after the results.", "structure": {"cell": {"a": 11.427, "b": 5.367, "c": 6.86, "beta": 120.07}, "sites": [["Sr", "4i", 0.0316, 0, 0.2722], ["Sr", "4i", 0.3195, 0, 0.8806], ["Mn", "4i", 0.3738, 0, 0.3729], ["N", "4i", 0.2, 0, 0.1443], ["N", "4i", 0.488, 0, 0.6957]], "relaxed_in": "r²SCAN", "starting_structure": "a calculated one from the Alexandria database"}, "values": {"neel_temperature_K": 73, "mean_field_temperature_K": 888, "curie_weiss_temperature_K": -925, "model_keeps_the_order": true, "magnon_bandwidth_meV": 77, "fastest_magnon_speed_km_per_s": 37, "slowest_magnon_speed_km_per_s": 22, "mean_spins_with_what_they_induce_μB": {"Mn": 2.27}, "chief_couplings": [{"pair": "Mn–Mn", "distance_Å": 2.51, "neighbours": 1, "spins": "opposed", "J_meV": -217.4}, {"pair": "Mn–Mn", "distance_Å": 6.31, "neighbours": 4, "spins": "opposed", "J_meV": -1.3}, {"pair": "Mn–Mn", "distance_Å": 6.9, "neighbours": 4, "spins": "opposed", "J_meV": -2.4}]}, "ground_state": {"method": "r²SCAN", "program": "dft", "energy_above_hull_meV_per_atom": 34, "magnetic_order": "antiferromagnetic"}, "notes_on_the_results": {"notes": ["In this calculation it is an insulator.", "All of one atom's couplings add up to: Mn +230 meV. In such a sum each counts as positive where it favours this order. The model fades them out between 7 and 14 Å, and each sum is of the faded ones, though the chief couplings are given whole. In the model, parallel spins lie 234 meV per spin above this order, with the structure held.", "In the model this order is stable against every small turn, so no spiral, canting or other order lies lower.", "The response is on a k-mesh of 80 points, with a smearing of 0.05 eV.", "For Cr, Mn, Fe and Ni, r²SCAN's couplings are usually too strong (judging by Alaei et al., arXiv:2504.15764). Classical spins order too low, which partly hides that in the temperature.", "The remaining notes are on the crystal's structure and ground state.", "Without a U, the gap in r²SCAN of a compound with moments on an open d shell can be several times too narrow."]}, "run_times": {"this_property": ["r²SCAN single point (20 atoms, 48 k-points, spin-polarised, light settings): 7 s on 16 vCPUs (AMD EPYC).", "r²SCAN single point with exchange couplings (20 atoms, 80 k-points, spin-polarised): 2.1 min on 16 vCPUs (Intel Xeon).", "UppASD, classical Heisenberg Monte Carlo temperature scan with the model's ground state and spin waves (4 spins and 250 couplings per cell, supercells of some thousands of spins): 2.6 min on 2 vCPUs (AMD EPYC).", "Together these used 41 vCPU-minutes."]}}